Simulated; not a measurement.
{"film": "amorphous InGaZnO₄", "defect": "one H in an oxygen vacancy", "method": "Plane-wave PAW DFT in VASP 6.6.1, with the potentials In_d, Ga_d_GW, Zn, O and H, at 450 eV, in a periodic amorphous cell of about 72 metal atoms, made self-consistent at the one k-point (¼, ¼, ¼). Each run begins with a rough one in PBEsol, which in a charged cell gives a BRMIX warning, as it starts from neutral atoms. Every run is a single point at a structure that r²SCAN relaxed in our DFT code, in a cell that a learned potential had quenched. A defect's structure is a minimum from a search about one site. It needn't be the lowest there, nor its charge the stable one. The cell has one defect for about 100 O, and a uniform background cancels any charge. Its O are matched to the perfect film's by the least movement, which also names any vacant site, and a distance from the defect is from the nearest of that site and its H. r²SCAN and LAK are meta-GGAs, and HSE06 is a screened hybrid. A shift is a core electron's binding energy, as XPS sees it, less its element's mean in the perfect cell. An initial-state shift has no hole, and is that of the depth of r²SCAN's 1s level, for the metals too. A shift with the hole comes from the cost in total energy of taking an electron from one atom's O 1s, In 3d, Ga 2p or Zn 2p shell and out of the cell, while the valence electrons relax, without spin, and the atoms and the other core electrons are held. That cost less the 1s level's depth is set against its mean over eight O, or two atoms of that metal, drawn at random from the perfect cell, and the difference is added to the initial-state shift. A defect's cell is aligned with the perfect one on the levels of the half of the atoms that lie furthest from the defect. The atoms described are any hydroxyl's O, the nearest metal to any H on metal and, where electrons are trapped, the nearby metal or pair of metals whose spheres gain most s electrons in r²SCAN. Beside an H, those must also match the metals that hold the electrons in our DFT code. If that leaves no O or no metal, the most changed one is added, which is that within 4 Å whose 1s level the defect moves most, up or down. In, Ga and Zn count as bonded to O within 2.65, 2.35 and 2.5 Å, and to H within 2.45, 2.2 and 2.25, and H to O within 1.3.", "film's_making": "The film is modelled by 8 cubic, periodic and stoichiometric cells of 168 atoms, with no surface and no hydrogen of their own. A learned potential cooled each from a melt, at 10 K/ps from 1,900 to 700 K, at no pressure. r²SCAN relaxed the cells to zero pressure, though a cube keeps a shear stress of about 1 GPa, and aged them: it put a vacancy (neutral, and +2) or a proton at each O, or a hydride beside each metal atom, relaxed, undid that and relaxed again, and kept any form that was over 0.04 eV lower with no O–O or metal–metal bond. A wider search can still find lower ones. A sputtered or ALD film isn't made so, and its structure may differ.", "known_errors": "An initial-state shift can have the wrong sign beside a defect: in our first 450 or so defects, r²SCAN's hole added 0.4 to 1.0 eV at a hydroxyl, and took 0.3 to 1.0 eV from a metal with trapped electrons, 0.2 ± 0.1 from a hydride's metal and 0.1 ± 0.2 from an O beside a vacancy. Beside a charged defect that was alone, with no free carriers, the shifts would be roughly 0.2 eV higher for each positive charge and lower for each negative one, which can be 100% of them, and that isn't added. The few drawn atoms leave the zero of the shifts with a hole unsure by about 0.04 eV, or 8% of a shift of 0.5 eV. In five defects' cells, a cutoff of 600 eV or four k-points moved r²SCAN's shifts by at most 0.01 eV, or 2% of their mean size. Between gases, such shifts were within about 5% of those of PySCF with all electrons, though each metal had only two or three gases. No larger cell was tried, and no second code has repeated a film.", "lab_check": "Against hydroxyls' measured O 1s shifts in eight crystalline hydroxides and oxyhydroxides, r²SCAN's were 14% (0.16 eV) off on average, mostly too small, which passes our bar of 25%. LAK's and HSE06's were 12% off. In amorphous InGaZnO₄, ZnGa₂O₄ and ZnAl₂O₄, seven separations of O 1s from a metal's line, less the same in that metal's own oxide, were 92% (0.23 eV) off in r²SCAN, which misses that bar, though the sources themselves scatter by 0.1 to 0.3 eV. The shifts of metal–metal bonds in GaSe and InSe had the right sign and were 33% too small, but are too few for a test. No shift at a vacancy or a hydride was checked.", "series": "XPS shifts: single H atoms in oxygen vacancies in amorphous InGaZnO₄", "cell": {"name": "cell 2, site 100", "atoms_with_no_defect": "In24 Ga24 Zn24 O96", "side_Å": 12.93, "film's_density_g/cm³": 5.84}, "charge": "−1", "hydrogen_is": "H on metal", "metals_about_the_vacant_site_in_the_perfect_film": "InGaZn", "atoms_within_4_Å_of_the_defect_or_described_below,_by_their_numbers_in_this_cell,_xyz_in_Å": "the vacant site: 0.48 -0.69 1.18; H 167: 0.00 0.00 0.00; In 7: -0.26 -0.21 2.73; In 1: -1.78 -0.02 -0.17; Zn 69: 1.52 -2.08 2.06; Ga 36: 1.98 0.74 0.65; O 91: 1.03 1.59 1.99; O 123: 1.61 1.95 -0.73; O 143: 2.53 -0.58 -0.59; O 164: -1.40 2.36 0.05; O 155: -1.66 -0.56 -2.25; O 139: 0.00 -3.41 2.26; O 136: -2.24 0.46 2.08; O 116: -2.48 -1.89 0.63; In 23: -0.28 2.69 -1.69; O 166: -0.06 -3.05 -0.96; In 18: 2.22 0.51 -2.37; O 117: 0.42 1.36 -3.12; O 118: 3.08 -1.88 3.24; In 3: -1.32 -3.67 0.60; O 153: 2.47 -3.62 1.08; O 81: 3.80 0.70 1.41; Zn 59: -1.00 -2.43 -2.47; O 120: -0.90 -1.45 4.56; In 2: -0.34 3.38 1.61; O 159: -0.09 1.30 4.41; O 140: -3.69 0.90 -0.95; Ga 46: 1.71 2.15 3.71", "about_this_form": ["In r²SCAN this form's highest filled level lies over the conduction edge or within 0.3 eV of it, so in a larger cell the band may take its electrons.", "Its H is bonded as at charge +1, and metals nearby trap the two further electrons. Except in Ga-rich films with no In, such forms nearly always lie over their site's form at +1 in HSE06, even with the Fermi level at the conduction edge."], "atoms": [{"line": "O 1s of atom 143", "is": "the most changed O within 4 Å", "neighbours_(and_how_many_O_each_metal_has)": "Ga at 1.90 Å (4 O), In at 2.11 Å (5 O), In at 2.13 Å (5 O)", "from_the_defect_Å": 2.66, "in_the_perfect_film": "Ga at 1.97 Å (5 O), In at 2.07 Å (5 O), In at 2.08 Å (5 O)", "moved_from_there_Å": 0.1, "initial-state_shift_in_r²SCAN_eV": 0.29, "of_which_the_change_from_the_perfect_film_eV": 0.42, "shift_with_the_hole_eV": {"r²SCAN": 0.16, "LAK": 0.16, "HSE06": 0.2}}, {"line": "In 3d of atom 1", "is": "the nearest metal to an H on metal", "neighbours": "O at 2.15, 2.16, 2.25, 2.34 and 2.42 Å; H at 1.79 Å; nearest metal Zn at 3.06 Å", "from_the_defect_Å": 1.79, "in_the_perfect_film": "O at 2.09, 2.10, 2.23, 2.24 and 2.25 Å; nearest metal Zn at 3.02 Å", "moved_from_there_Å": 0.16, "initial-state_shift_in_r²SCAN_eV": -0.04, "of_which_the_change_from_the_perfect_film_eV": -0.44, "shift_with_the_hole_eV": {"r²SCAN": -0.28, "LAK": -0.28, "HSE06": -0.32}}, {"line": "In 3d of atom 7", "is": "a metal with a share of the trapped electrons", "neighbours": "O at 2.20, 2.26, 2.30 and 2.33 Å; nearest metal Zn at 2.67 Å", "from_the_defect_Å": 1.78, "in_the_perfect_film": "O at 2.09, 2.10, 2.10, 2.15 and 2.24 Å; nearest metal Zn at 2.92 Å", "moved_from_there_Å": 0.44, "s_electrons_gained_in_r²SCAN": 0.18, "initial-state_shift_in_r²SCAN_eV": 0.32, "of_which_the_change_from_the_perfect_film_eV": -0.15, "shift_with_the_hole_eV": {"r²SCAN": -0.32, "LAK": -0.29, "HSE06": -0.38}}, {"line": "Zn 2p of atom 69", "is": "a metal with a share of the trapped electrons", "neighbours": "O at 1.96, 2.03 and 2.05 Å; nearest metal In at 2.67 Å", "from_the_defect_Å": 1.94, "in_the_perfect_film": "O at 1.93, 1.97, 1.98 and 2.01 Å; nearest metal Ga at 3.05 Å", "moved_from_there_Å": 0.2, "s_electrons_gained_in_r²SCAN": 0.06, "initial-state_shift_in_r²SCAN_eV": 0.51, "of_which_the_change_from_the_perfect_film_eV": 0.67, "shift_with_the_hole_eV": {"r²SCAN": -0.28, "LAK": -0.34, "HSE06": -0.34}}], "other_atoms_within_4_Å": {"columns": "the atom (and its neighbours), its distance from the defect in Å, its initial-state shift in r²SCAN, and the change in that from the perfect film, in eV", "rows": ["Ga 36 (4 O, was 5 O) 2.14 0.58 0.48", "O 91 (In2Ga2) 2.48 0.29 0.15", "O 123 (In3Ga) 2.63 0.08 0.06", "O 164 (In4) 2.74 0.00 -0.42", "O 155 (InGaZn2) 2.85 -0.37 -0.28", "O 139 (In2Zn2) 2.97 -0.60 -0.14", "O 136 (In2GaZn) 3.09 0.22 -0.33", "O 116 (In2Zn) 3.18 -0.63 -0.17", "In 23 (5 O) 3.18 0.14 -0.02", "O 166 (In2Zn) 3.20 -0.60 -0.06", "In 18 (5 O) 3.29 0.20 0.16", "O 117 (In2GaZn) 3.42 0.59 -0.01", "O 118 (In2Zn) 3.52 -0.61 -0.09", "In 3 (6 O) 3.53 -0.27 -0.08", "O 153 (In2GaZn) 3.54 0.09 -0.10", "O 81 (In2GaZn) 3.60 0.58 0.10", "Zn 59 (4 O) 3.61 -0.57 -0.05", "O 120 (InGaZn2, was InGaZn) 3.73 0.26 -0.01", "In 2 (6 O) 3.76 -0.01 -0.14", "O 159 (InGa2Zn) 3.83 -0.02 -0.20", "O 140 (In2GaZn) 3.91 0.28 -0.02", "Ga 46 (5 O) 3.99 0.13 0.02"]}, "initial-state_shifts_in_r²SCAN_of_the_cell's_95_O": {"mean_change_from_the_perfect_film_of_the_16_within_4_Å_eV": -0.07, "greatest_eV": {"here": 0.67, "at_the_same_sites_in_the_perfect_film": 0.64}, "number_over_+0.8_eV": {"here": 0, "at_the_same_sites_in_the_perfect_film": 0}}, "rough_addition_to_the_shifts_beside_the_defect_if_it_were_alone,_with_no_background_or_free_carriers,_as_a_point_charge_in_the_film's_calculated_static_permittivity_eV": -0.2, "mean_seconds_for_one_hole_on_16_vCPUs,_with_the_last_two_starting_from_r²SCAN's_orbitals": {"the start in PBEsol": 236, "r²SCAN": 384, "LAK": 470, "HSE06": 2429}, "run_times": ["r²SCAN ground state, with core levels and field gradients, in VASP, 2 runs (168 atoms): 789 to 1,333 s each on 16 vCPUs (AMD EPYC).", "single points with a core hole in r²SCAN, then LAK, then HSE06, in VASP, 4 runs (168 atoms): 3,024 to 4,170 s each on 16 vCPUs (AMD EPYC, Intel Xeon).", "LAK ground state, with core levels and field gradients, in VASP (168 atoms): 924 s on 16 vCPUs (AMD EPYC).", "HSE06 ground state, with core levels and field gradients, in VASP (168 atoms): 2,755 s on 16 vCPUs (Intel Xeon)."]}